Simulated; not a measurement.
{"material": "amorphous La₀.₆Al₀.₄O₁.₅ on GaAs", "family": "amorphous insulators on silicon, germanium and other cubic channels", "design": {"channel": "GaAs", "host": "La", "guest": "Al", "share": 0.4, "nitrogen": 0}, "what": "one cell of amorphous La₀.₆Al₀.₄O₁.₅", "formula": "Al16La24O60", "method": "Quenched from the melt with the learned potential PET-MAD, which also gave the vibrations, and relaxed with its cell in r²SCAN (our DFT code). The gap with vibrations is from one snapshot, so its difference from the gap at rest is noisy. A gap is at Γ. It passes over one filled level for every 20 anions, and up to as many empty ones that are spread over fewer than ten atoms. The optical permittivity is from r²SCAN in VASP.", "check_against_measurements": {"summary": "This method failed its check, against internal photoemission from one group on 12 channels and photoemission from seven groups on silicon. Between channels, a change in the insulator's conduction edge over the channel's valence edge was 0.68 eV off (root mean square), where 0.5 was allowed and predicting no change gives 0.70. A change of insulator was 0.69 eV off for electrons, against 0.64, and 0.87 for holes, against 0.92. Without silica, both were about twice as far off as predicting no change. Against internal photoemission, the conduction edges of insulators other than silica lay 0.5 eV too low on silicon, on average, and 0.5 eV too high on germanium. Barriers for holes were 0.7 eV too high on average, and Al₂O₃'s and HfO₂'s on silicon 0.9 to 2.3 eV too high. Nine of the alloy channels weren't compared, SiGe among them. The channel's gap, which the barrier for electrons subtracts, is unchecked, as are the density, the permittivity and the bonds.", "properties": {}}, "caveats": ["By our own rule, a cell is partly crystallised if its cations' strongest Bragg peak is over half a perfect crystal's. Glassy ones have 0.15 to 0.4 of it, and some lie between.", "The hybrid's gaps of these glasses can miss those of real films by about 2 eV either way. Silica's is 9.9 eV against a measured 8.9 (Afanas'ev and Stesmans, 2000)."], "quench_ps": 13.8, "partly_crystallised": false, "density_g_cm3": 5.248, "optical_permittivity_zz": 3.681, "gap_ev": {"r2scan": 4.216, "hse06": 5.245, "dielectric_dependent_pbe0": 6.177, "dielectric_dependent_pbe0_with_vibrations": 5.999}, "cations": {"Al": {"anions_around": 4.125, "median_bond_angstrom": 1.768}, "La": {"anions_around": 7.167, "median_bond_angstrom": 2.498}}, "largest_force_left_ev_angstrom": 0.047, "structure_from_learned_potential": {"lattice_angstrom": [[11.4, 0.0, 0.0], [0.0, 11.4, 0.0], [0.0, 0.0, 11.4]], "sites_fractional": [["O", 0.9164, 0.5256, 0.9456], ["Al", 0.1994, 0.2751, 0.4636], ["La", 0.6336, 0.7696, 0.3878], ["Al", 0.8728, 0.8718, 0.6447], ["O", 0.2619, 0.8196, 0.5794], ["O", 0.8937, 0.9881, 0.537], ["O", 0.7675, 0.7825, 0.5771], ["Al", 0.3706, 0.1466, 0.6316], ["Al", 0.9168, 0.9417, 0.388], ["La", 0.258, 0.2028, 0.1253], ["O", 0.6217, 0.8097, 0.172], ["O", 0.2443, 0.312, 0.3244], ["Al", 0.156, 0.0482, 0.3232], ["La", 0.6659, 0.0322, 0.6032], ["O", 0.2795, 0.116, 0.7516], ["O", 0.449, 0.2913, 0.1918], ["O", 0.0158, 0.7313, 0.8957], ["O", 0.3837, 0.0529, 0.0516], ["La", 0.4255, 0.533, 0.4207], ["O", 0.0941, 0.3767, 0.5211], ["La", 0.4257, 0.9094, 0.1956], ["Al", 0.7087, 0.105, 0.3161], ["O", 0.5847, 0.4768, 0.7662], ["O", 0.4419, 0.7384, 0.051], ["O", 0.5152, 0.5108, 0.0466], ["La", 0.3791, 0.4705, 0.8027], ["O", 0.2309, 0.5616, 0.9002], ["La", 0.7068, 0.4767, 0.9266], ["O", 0.8579, 0.0618, 0.3134], ["Al", 0.1522, 0.197, 0.7838], ["O", 0.6713, 0.0649, 0.9778], ["O", 0.0823, 0.3183, 0.1298], ["La", 0.0976, 0.4085, 0.9496], ["O", 0.571, 0.2858, 0.9763], ["O", 0.5615, 0.6223, 0.5341], ["O", 0.6868, 0.6611, 0.0037], ["O", 0.4167, 0.6782, 0.7985], ["Al", 0.9509, 0.6072, 0.0747], ["O", 0.2657, 0.5379, 0.6312], ["O", 0.7707, 0.6133, 0.3749], ["O", 0.7038, 0.2038, 0.1955], ["La", 0.6063, 0.7071, 0.7089], ["La", 0.0856, 0.8751, 0.0409], ["O", 0.4032, 0.8102, 0.3863], ["La", 0.2928, 0.607, 0.1025], ["O", 0.0948, 0.5613, 0.1041], ["Al", 0.3952, 0.8805, 0.525], ["O", 0.9269, 0.7488, 0.1324], ["O", 0.3544, 0.03, 0.5345], ["Al", 0.5701, 0.6609, 0.1129], ["O", 0.9118, 0.3124, 0.3216], ["O", 0.2285, 0.7994, 0.1818], ["La", 0.1936, 0.7127, 0.7567], ["O", 0.5402, 0.6061, 0.2607], ["O", 0.1001, 0.0615, 0.1817], ["O", 0.7977, 0.945, 0.7576], ["O", 0.0075, 0.64, 0.3743], ["O", 0.5343, 0.8802, 0.8708], ["O", 0.0911, 0.1913, 0.9236], ["Al", 0.4681, 0.3653, 0.0609], ["O", 0.3283, 0.2669, 0.5468], ["O", 0.8428, 0.8217, 0.3394], ["O", 0.0386, 0.1425, 0.6936], ["O", 0.5519, 0.3754, 0.429], ["O", 0.7745, 0.2011, 0.6837], ["La", 0.7434, 0.8651, 0.014], ["La", 0.8819, 0.1182, 0.8466], ["La", 0.9351, 0.1786, 0.1503], ["La", 0.1304, 0.9833, 0.5977], ["O", 0.874, 0.5387, 0.192], ["Al", 0.8837, 0.6817, 0.2802], ["La", 0.7332, 0.4225, 0.315], ["O", 0.8018, 0.6177, 0.7571], ["Al", 0.1407, 0.4515, 0.6492], ["O", 0.5161, 0.1632, 0.6781], ["Al", 0.4138, 0.7899, 0.9066], ["O", 0.9158, 0.9915, 0.0106], ["O", 0.2562, 0.5705, 0.3032], ["Al", 0.6836, 0.2033, 0.0421], ["La", 0.4825, 0.0755, 0.889], ["O", 0.3284, 0.3585, 0.9916], ["La", 0.9113, 0.2259, 0.5113], ["O", 0.0139, 0.8128, 0.6519], ["O", 0.0321, 0.5455, 0.7157], ["O", 0.3061, 0.0611, 0.2938], ["O", 0.5355, 0.8722, 0.5862], ["O", 0.8144, 0.2685, 0.9879], ["O", 0.6994, 0.1804, 0.4525], ["La", 0.6389, 0.3461, 0.6157], ["O", 0.1187, 0.1425, 0.4455], ["O", 0.1799, 0.3472, 0.7571], ["O", 0.2658, 0.8397, 0.9043], ["La", 0.8792, 0.6055, 0.5496], ["La", 0.455, 0.1987, 0.3652], ["Al", 0.9395, 0.6201, 0.8228], ["O", 0.5832, 0.0167, 0.328], ["La", 0.1893, 0.7457, 0.3755], ["O", 0.0754, 0.9285, 0.3862], ["O", 0.8046, 0.4139, 0.5226], ["La", 0.0722, 0.4483, 0.2872]]}, "structure_after_r2scan": {"lattice_angstrom": [[11.323, -0.137, -0.098], [-0.137, 11.531, -0.034], [-0.098, -0.034, 11.454]], "sites_fractional": [["O", 0.9154, 0.5279, 0.9463], ["Al", 0.2049, 0.2784, 0.4702], ["La", 0.6304, 0.7651, 0.3874], ["Al", 0.8728, 0.8735, 0.639], ["O", 0.2608, 0.8226, 0.5775], ["O", 0.8922, 0.9879, 0.5308], ["O", 0.7657, 0.7802, 0.5744], ["Al", 0.3748, 0.1473, 0.6342], ["Al", 0.9149, 0.9405, 0.3832], ["La", 0.2572, 0.1973, 0.1164], ["O", 0.6226, 0.8092, 0.1742], ["O", 0.2558, 0.3248, 0.3373], ["Al", 0.1556, 0.0519, 0.3226], ["La", 0.6681, 0.0345, 0.6011], ["O", 0.2838, 0.1196, 0.7537], ["O", 0.4477, 0.2915, 0.1894], ["O", 0.0197, 0.7335, 0.8888], ["O", 0.379, 0.0493, 0.0476], ["La", 0.4213, 0.5238, 0.4175], ["O", 0.0949, 0.3728, 0.5252], ["La", 0.4244, 0.9121, 0.1954], ["Al", 0.7075, 0.1071, 0.3121], ["O", 0.5825, 0.474, 0.7652], ["O", 0.4409, 0.7392, 0.0493], ["O", 0.5129, 0.5114, 0.0463], ["La", 0.3762, 0.4718, 0.8057], ["O", 0.2308, 0.5612, 0.9067], ["La", 0.7017, 0.482, 0.9297], ["O", 0.852, 0.054, 0.3051], ["Al", 0.1559, 0.1966, 0.7871], ["O", 0.6693, 0.0673, 0.9821], ["O", 0.0872, 0.3168, 0.1335], ["La", 0.0955, 0.4073, 0.9526], ["O", 0.5759, 0.292, 0.9793], ["O", 0.5538, 0.6255, 0.5318], ["O", 0.6838, 0.6637, 0.0053], ["O", 0.4173, 0.6782, 0.7983], ["Al", 0.95, 0.6014, 0.0803], ["O", 0.262, 0.5377, 0.6365], ["O", 0.7655, 0.6093, 0.3731], ["O", 0.7058, 0.2084, 0.1949], ["La", 0.6047, 0.709, 0.7058], ["La", 0.0864, 0.8715, 0.0365], ["O", 0.3997, 0.8202, 0.3841], ["La", 0.2939, 0.6082, 0.1073], ["O", 0.0937, 0.5552, 0.1086], ["Al", 0.3945, 0.8853, 0.5237], ["O", 0.9323, 0.7424, 0.1354], ["O", 0.3554, 0.0331, 0.5351], ["Al", 0.5672, 0.6637, 0.1131], ["O", 0.9153, 0.3081, 0.324], ["O", 0.2276, 0.7992, 0.1787], ["La", 0.1944, 0.7124, 0.7529], ["O", 0.5237, 0.612, 0.2573], ["O", 0.0978, 0.0623, 0.1812], ["O", 0.7976, 0.9474, 0.7492], ["O", 0.0063, 0.6348, 0.3767], ["O", 0.5385, 0.879, 0.8748], ["O", 0.0975, 0.1896, 0.9267], ["Al", 0.4677, 0.3651, 0.0598], ["O", 0.3348, 0.2689, 0.5552], ["O", 0.8448, 0.8148, 0.3407], ["O", 0.0414, 0.1369, 0.6964], ["O", 0.5553, 0.374, 0.4311], ["O", 0.7808, 0.2029, 0.6829], ["La", 0.7388, 0.8675, 0.0159], ["La", 0.8842, 0.1162, 0.8462], ["La", 0.9357, 0.1782, 0.1518], ["La", 0.1309, 0.9846, 0.5951], ["O", 0.8684, 0.5343, 0.1922], ["Al", 0.8819, 0.6764, 0.2816], ["La", 0.7371, 0.4139, 0.3193], ["O", 0.7994, 0.6186, 0.7574], ["Al", 0.1358, 0.4505, 0.6535], ["O", 0.5223, 0.1605, 0.6811], ["Al", 0.4151, 0.7884, 0.9058], ["O", 0.9158, 0.986, 0.0058], ["O", 0.2532, 0.5759, 0.3081], ["Al", 0.6865, 0.2068, 0.0409], ["La", 0.4815, 0.0696, 0.888], ["O", 0.3283, 0.3529, 0.9865], ["La", 0.9147, 0.2272, 0.5151], ["O", 0.0137, 0.8154, 0.6457], ["O", 0.0286, 0.5441, 0.7169], ["O", 0.3054, 0.0649, 0.2905], ["O", 0.5359, 0.8752, 0.5858], ["O", 0.8216, 0.2643, 0.9869], ["O", 0.7025, 0.1811, 0.4488], ["La", 0.6417, 0.3444, 0.6185], ["O", 0.123, 0.1463, 0.4439], ["O", 0.174, 0.3472, 0.7604], ["O", 0.2692, 0.8404, 0.8987], ["La", 0.8774, 0.6087, 0.5494], ["La", 0.454, 0.2001, 0.3642], ["Al", 0.9387, 0.6193, 0.8236], ["O", 0.5775, 0.0229, 0.3214], ["La", 0.1865, 0.7497, 0.3729], ["O", 0.075, 0.9321, 0.3838], ["O", 0.8088, 0.4137, 0.524], ["La", 0.0777, 0.4458, 0.2918]]}, "run_times": ["r²SCAN and HSE06 on the channel's crystal in our DFT code (8 atoms): 46 s on 16 vCPUs (Intel Xeon).", "melt, quench and vibrations of the glass with PET-MAD, 6 runs (100 atoms): 806 to 864 s each on 4 vCPUs (Intel Xeon).", "r²SCAN relaxation of the glass in our DFT code, 6 runs (100 atoms): 93 to 363 s each on 16 vCPUs (AMD EPYC, Intel Xeon).", "levels of the glass in our DFT code, once with HSE06 and twice with dielectric-dependent PBE0, 6 runs (100 atoms): 216 to 385 s each on 16 vCPUs (AMD EPYC).", "melt and quench of the insulator on the channel with PET-MAD, 10 runs (225 atoms): 512 to 1,559 s each on 16 vCPUs (AMD EPYC, Intel Xeon).", "r²SCAN relaxation of the stack in our DFT code, 10 runs (225 atoms): 307 to 963 s each on 16 vCPUs (AMD EPYC, Intel Xeon)."]}